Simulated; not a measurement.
{"formula": "Mg2CoO4", "space_group": "Fd-3m", "property": "magnetic ordering temperature, exchange couplings and magnons", "method": {"name": "r²SCAN linear response, with a classical Monte Carlo", "program": "The DFT code and UppASD 6.0.2", "known_error": "On insulators it came within a fifth of the measured ordering temperature for 10 of 16 in our first test, but within a quarter for only 3 of 11 in a second, where it gave 0.5 to 5 times the measured one."}, "notes": ["These values belong to the calculated collinear order, which may well not be the real one, and another order would have others.", "The spins are turned slightly, with all the electrons free to relax, and the energy is mapped on E = −Σ J e·e over pairs of unit vectors, so a positive J favours parallel spins.", "The response is on a k-mesh of 64 points, with 292 empty bands and a smearing of 0.05 eV.", "The response leaves out the U with which the crystal was relaxed.", "The model leaves out anisotropy, which can hold a collinear order against a small gain.", "The Curie–Weiss temperature is much rougher than an ordering temperature, and can have the wrong sign where couplings compete.", "A coupling's neighbours are the number of such pairs that an atom of its first site has, on average.", "With the same couplings, quantum spins S would have mean-field and Curie–Weiss temperatures (S + 1)/S times as large as these classical ones.", "The remaining notes are on the crystal's structure and ground state.", "In our tests on oxides, the gap in r²SCAN with a U missed measured ones by 0.5 eV on average, and was about as often too wide as too narrow.", "r²SCAN+U can choose the wrong magnetic order, or give one to a crystal that really has none."], "caution": "Some of these results are doubtful; see the notes after them.", "values": {"neel_temperature_K": null, "mean_field_temperature_K": null, "curie_weiss_temperature_K": -338, "model_keeps_the_order": false, "magnon_bandwidth_meV": null, "mean_spins_with_what_they_induce_μB": {"Co": 4.9}, "chief_couplings": [{"pair": "Co–Co", "distance_Å": 3.6, "neighbours": 4, "spins": "half opposed", "J_meV": -5.27}, {"pair": "Co–Co", "distance_Å": 5.88, "neighbours": 12, "spins": "67% opposed", "J_meV": -5.47}, {"pair": "Co–Co", "distance_Å": 6.89, "neighbours": 2, "spins": "opposed", "J_meV": -0.15}, {"pair": "Co–Co", "distance_Å": 6.89, "neighbours": 10, "spins": "40% opposed", "J_meV": -0.06}]}, "structure": {"origin_choice": 2, "cell": {"a": 8.315}, "sites": [["Mg", "16c", 0, 0, 0], ["Co", "8b", 0.375, 0.375, 0.375], ["O", "32e", 0.2488, 0.2488, 0.2488]], "relaxed_in": "r²SCAN+U (U = 2.3 eV on Co)", "starting_structure": "a calculated one from the Open Quantum Materials Database"}, "ground_state": {"method": "r²SCAN+U", "program": "dft", "energy_above_hull_meV_per_atom": 138, "magnetic_order": "antiferromagnetic"}, "notes_on_the_results": {"notes": ["In this calculation it is an insulator. The moment on O (0.33 μB) counts as induced, and not as a spin.", "All of one atom's couplings add up to: Co +21.7 meV. In such a sum each counts as positive where it favours this order. The model fades them out between 7 and 14 Å, and each sum is of the faded ones, though the chief couplings are given whole. In the model, parallel spins lie 54 meV per spin above this order, with the structure held.", "Cooled in UppASD, the model ends in a spiral or canted state, 0.82 meV per spin below this order. That gain is 7.1% of the cooled state's energy. In that state the Co–Co pairs at 5.88 Å that are opposed in this order have a mean cosine of 0.00, and the Co–Co pairs at 5.88 Å that are parallel in this order have a mean cosine of −0.95.", "In a classical Monte Carlo (UppASD) the cooled state orders at 23 K, against 89 K in mean field. Since that state isn't the collinear order that was calculated, neither of its temperatures is given as a value. Couplings from small turns may not hold so far from the calculated order, so they suggest only that turning some spins would lower it. Many other orders have almost the same energy, and the order in which the simulated sample began may only be frozen in, so the Monte Carlo's figure is an upper bound.", "In our tests this response put near neighbours' couplings up to about 4 meV too far in favour of the order that it started from. With couplings as weak as these, that can decide whether the order is stable, and raise its temperature and its magnons' energies and speeds."]}, "run_times": {"this_property": ["r²SCAN single point (28 atoms, 64 k-points, spin-polarised, light settings): 7 s on 16 vCPUs (AMD EPYC).", "r²SCAN single point with exchange couplings (28 atoms, 64 k-points, spin-polarised): 4.2 min on 16 vCPUs (AMD EPYC).", "UppASD, classical Heisenberg Monte Carlo temperature scan with the model's ground state (4 spins and 316 couplings per cell, supercells of some thousands of spins): 44 s on 16 vCPUs (AMD EPYC).", "Together these used 81 vCPU-minutes."]}}